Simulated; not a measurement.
{"formula": "Ba2Mn3Bi2O2", "space_group": "I4/mmm", "property": "electric field gradients and quadrupole couplings", "method": {"name": "r²SCAN", "program": "dft", "known_error": "In our tests on 74 crystals, none a known magnet or with a U, 83 quadrupole couplings lay typically 10% from the measured ones, but small ones can be far off, and in four salts with nearly degenerate d orbitals Fe's Mössbauer splittings were mostly 1.6 to 3 times too large."}, "notes": ["The gradients are for atoms at rest. Vzz is the tensor's principal value of largest size. A coupling is the size of eQVzz/h, for the isotope's tabulated quadrupole moment Q (Stone, IAEA, INDC(NDS)-0833, 2021, and for Bi arXiv:2503.19488). A site's number counts its element's sites in the structure's order. The gradients are calculated with harder PAW data than usual, which can change the gradients at elements other than Bi by about a tenth.", "Spin–orbit coupling is left out, which can move the gradients at and beside Bi. In our tests it moved some heavy elements' by next to nothing, and Bi's in Bi₂Se₃ by over half.", "The gradients are those of the magnetic state, whose order, uneven filling of the orbitals or slight distortion can give a site a gradient or an asymmetry that the structure's symmetry forbids. Where it makes a site's atoms differ, the largest is given. An NQR line leaves out the hyperfine field of that order, which would split it.", "The remaining notes are on the crystal's structure and ground state.", "r²SCAN can give a metal moments that are too large, or that the real one lacks, and can choose the wrong order.", "r²SCAN's large moments on Mn made several metals' volumes over 5% too large in our tests."], "caution": "The crystal's structure or ground state is in some doubt; see the notes after the results.", "values": {"sites": {"Ba": {"Vzz_1e21_V_per_m2": 0.72, "asymmetry": 0.36, "isotope": "137Ba", "quadrupole_coupling_size_MHz": 4.09, "highest_NQR_line_MHz": 2.09}, "Mn1": {"Vzz_1e21_V_per_m2": 11.8, "asymmetry": 0.01, "isotope": "55Mn", "quadrupole_coupling_size_MHz": 93.8, "highest_NQR_line_MHz": 28.1}, "Mn2": {"Vzz_1e21_V_per_m2": 0.31, "asymmetry": 0.1, "isotope": "55Mn", "quadrupole_coupling_size_MHz": 2.49, "highest_NQR_line_MHz": 0.746}, "Bi": {"Vzz_1e21_V_per_m2": 7.73, "asymmetry": 0.13, "Vzz_axis": "along c", "isotope": "209Bi", "quadrupole_coupling_size_MHz": 78.9, "highest_NQR_line_MHz": 13.1}, "O": {"Vzz_1e21_V_per_m2": 4.39, "asymmetry": 0.58, "isotope": "17O", "quadrupole_coupling_size_MHz": 2.72, "highest_NQR_line_MHz": 0.77}}}, "structure": {"cell": {"a": 4.379, "c": 21.411}, "sites": [["Ba", "4e", 0, 0, 0.42], ["Mn", "2a", 0, 0, 0], ["Mn", "4d", 0, 0.5, 0.25], ["Bi", "4e", 0, 0, 0.1678], ["O", "4c", 0, 0.5, 0]], "relaxed_in": "r²SCAN", "starting_structure": "a guess, made by putting other elements into a known structure and scaling its cell"}, "ground_state": {"method": "r²SCAN", "program": "dft", "energy_above_hull_meV_per_atom": 34, "magnetic_order": "antiferromagnetic"}, "notes_on_the_results": {"notes": ["By Löwdin's projections, Bi's p orbital along the axis of Vzz holds 1.41 electrons, and the two across it 1.40 each on average. These counts move charge from anions to cations, so they compare only between sites with like neighbours, and to about 0.03 electron. In our tests an imbalance of under 0.2 electron followed the gradient poorly.", "At Ba, Mn1, Mn2 and O, a coarser mesh of k-points may change the gradient by up to a quarter, or by 0.04 × 10²¹ V/m² where it is small.", "The remaining notes are on the crystal's structure and ground state.", "The ground state's bands, in r²SCAN, touch or overlap only slightly, and that functional can close a real gap."]}, "run_times": {"this_property": ["r²SCAN single point with electric field gradients, 2 runs (18 atoms, spin-polarised, 800 eV cutoff): 1.8 min (252 k-points) and 6.2 min (484 k-points) on 16 vCPUs (AMD EPYC).", "r²SCAN single point (18 atoms, 252 k-points, spin-polarised): 49 s on 16 vCPUs (AMD EPYC).", "Together these used 2.3 vCPU-hours."]}}